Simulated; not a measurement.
{"formula": "Hf2N2S", "space_group": "Immm", "property": "Seebeck coefficient against doping and temperature", "of": {"carriers": "electrons"}, "method": {"name": "Boltzmann equation at a constant relaxation time, on r²SCAN's bands with spin–orbit coupling", "program": "The DFT code and BoltzTraP2 26.3.1", "known_error": "In our only tests with gaps over 1 eV in r²SCAN, on three oxides and TiCoSb, whose gaps reach 2.2 eV, it fell short of all 14 measured coefficients, typically by a third."}, "notes": ["BoltzTraP2 interpolated the bands from 323 k-points that symmetry leaves distinct, and misses further points near the edges by about 1 meV.", "Each mass is that of one parabolic band with as many electrons and the same conductivity or Seebeck coefficient.", "While one sign of carrier conducts, the coefficient depends on how the relaxation time changes with energy, and not on its length. The second set of values has scattering in proportion to the density of states, which in doped crystals missed measurements by more, nearly always falling short, and sometimes had the wrong sign.", "Doping only moves the Fermi level in the static crystal's bands, which is crude at 10²¹ per cm³. Phonon drag and polarons are left out, and whether the crystal can be so doped or so heated isn't calculated.", "The remaining notes are on the crystal's structure and ground state.", "A real form can lie above another if it is made at high pressure or temperature. DFT can also misrank two forms, as r²SCAN puts rutile above anatase, and hcp Co above bcc.", "The gap in r²SCAN is typically 20 to 30% too narrow, by our tests."], "caution": "Some of these results are doubtful; see the notes after them.", "structure": {"cell": {"a": 3.504, "b": 4.13, "c": 11.454}, "sites": [["Hf", "4i", 0, 0, 0.174], ["N", "4j", 0.5, 0, 0.2786], ["S", "2b", 0, 0.5, 0.5]], "relaxed_in": "r²SCAN", "starting_structure": "a calculated one from the Materials Project"}, "values": {"net_doping_per_cm3": [1e+18, 1e+19, 1e+20, 1e+21], "seebeck_coefficient_microvolt_per_K": {"300 K": [-512, -317, -145, -70], "600 K": [-635, -438, -252, -122], "900 K": [-717, -519, -327, -165]}, "seebeck_coefficient_with_scattering_by_density_of_states_microvolt_per_K": {"300 K": [-438, -245, -90, -9], "600 K": [-544, -347, -162, -33], "900 K": [-611, -414, -221, -66]}, "seebeck_coefficient_by_axis_microvolt_per_K": {"a": {"300 K": [-509, -314, -143, -78], "600 K": [-640, -443, -259, -134], "900 K": [-728, -530, -338, -176]}, "b": {"300 K": [-514, -319, -145, -49], "600 K": [-620, -422, -233, -92], "900 K": [-688, -490, -297, -133]}, "c": {"300 K": [-496, -306, -229, -140], "600 K": [-824, -627, -436, -199], "900 K": [-849, -651, -450, -232]}}, "conductivity_over_relaxation_time_1e18_per_ohm_m_s": {"300 K": [0.049, 0.48, 4.5, 35], "600 K": [0.041, 0.41, 3.9, 33], "900 K": [0.035, 0.35, 3.4, 29]}, "conductivity_over_relaxation_time_by_axis_1e18_per_ohm_m_s": {"a": {"300 K": [0.062, 0.61, 5.5, 45], "600 K": [0.052, 0.51, 5.0, 44], "900 K": [0.046, 0.46, 4.5, 41]}, "b": {"300 K": [0.083, 0.83, 7.8, 49], "600 K": [0.068, 0.67, 6.4, 43], "900 K": [0.051, 0.51, 4.9, 37]}, "c": {"300 K": [0.0019, 0.018, 0.13, 9.5], "600 K": [0.004, 0.041, 0.46, 10], "900 K": [0.0074, 0.074, 0.78, 11]}}, "fermi_level_above_the_conduction_band_bottom_eV": {"300 K": [-0.09, -0.02, 0.06, 0.22], "600 K": [-0.24, -0.12, 0.01, 0.2], "900 K": [-0.43, -0.25, -0.06, 0.16]}, "conductivity_mass_in_electron_masses": {"300 K": [0.58, 0.58, 0.63, 0.82], "600 K": [0.69, 0.69, 0.72, 0.87], "900 K": [0.81, 0.81, 0.83, 0.96]}, "seebeck_mass_in_electron_masses": {"300 K": [1.2, 1.2, 1.3, 2.4], "600 K": [1.5, 1.5, 1.6, 2.3], "900 K": [1.9, 1.9, 2.0, 2.3]}, "highest_power_factor_over_relaxation_time_1e10_W_per_m_K2_s": {"300 K": 17, "600 K": 49, "900 K": 80}, "doping_at_that_power_factor_per_cm3": {"300 K": 1e+21, "600 K": 1e+21, "900 K": 1e+21}, "seebeck_coefficient_at_that_power_factor_microvolt_per_K": {"300 K": -70, "600 K": -122, "900 K": -165}, "with_a_coefficient_of_at_least_100_microvolt_per_K": {"highest_power_factor_over_relaxation_time_1e10_W_per_m_K2_s": {"300 K": 9.5}, "doping_at_that_power_factor_per_cm3": {"300 K": 1e+20}, "seebeck_coefficient_at_that_power_factor_microvolt_per_K": {"300 K": -127}}, "gap_of_these_bands_eV": 2.48}, "ground_state": {"method": "r²SCAN", "program": "dft", "energy_above_hull_meV_per_atom": 44, "magnetic_order": "none"}, "notes_on_the_results": {"notes": ["The bands have a gap of 2.48 eV, against a gap of 2.48 eV without spin–orbit coupling.", "Within 0.3 eV of their bottom, the conduction bands have minima at Γ (one valley), at the zone-boundary point k = (0, 0, 1) (one valley, 0.13 eV higher), at a point near k = (0.18, 0.19, 1) (4 valleys, 0.17 eV higher) and at the zone-boundary point k = (0, 0.5, 0.5) (2 valleys, 0.18 eV higher). Here k is in the reciprocal axes of the conventional cell. Valleys with a barrier of under 15 meV between them count as one.", "The values without an axis are for grains of all orientations side by side. It can conduct under 5% as well along c as it does at best, so the coefficient there is of little use.", "The highest power factor is sought among the dopings of 10¹⁷ to 10²¹ per cm³ that give the coefficient the carriers' own sign, and leave the Fermi level within 0.5 eV of the gap. At 300, 600 and 900 K it is still rising at one of those limits. At 300 K its coefficient is under 100 μV/K in size, so the carriers' own conduction of heat would leave a poor thermoelectric.", "The remaining notes are on the crystal's structure and ground state.", "The crystal lies 44 meV per atom above another structure of this formula, one built by analogy with a form of Zr₂N₂S, in space group P6_3/mmc."]}, "run_times": {"this_property": ["r²SCAN+SOC single point with band energies, 3 runs (5 atoms, 144 k-points): from 8 s (bands at 93 k-points) to 13 s (bands at 95 k-points) on 16 vCPUs (AMD EPYC), summing to 30 s.", "BoltzTraP2, band interpolation and Boltzmann transport (5 atoms, 5 bands, 323 irreducible k-points): 7 s on 4 vCPUs (Intel Xeon).", "BoltzTraP2, band interpolation and search for valleys (5 atoms, 5 bands, 323 irreducible k-points): 5 s on 4 vCPUs (Intel Xeon).", "Together these used 8.8 vCPU-minutes."]}}